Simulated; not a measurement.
{"formula": "C16H15FN2Pd", "space_group": "C2/c", "property": "effective masses", "method": {"name": "r²SCAN+rVV10 without spin–orbit coupling or phonons, as the bare bands' conductivity masses, averaged over each edge's carriers at 300 K", "program": "The DFT code and BoltzTraP2 26.3.1"}, "notes": ["A carrier's mass is the harmonic mean over directions.", "The distance to the next band is the least at one k-point, among the states within 0.1 eV of the edge.", "Values are capped at 50 mₑ. A heavier mass is only rough, and the interpolation's noise can make it far too light.", "Coordinates of k are in the reciprocal axes of the conventional cell.", "The remaining notes are on the crystal's structure and ground state.", "In a crystal of molecules, the gap in r²SCAN+rVV10 was typically 35 to 45% narrower than by G₀W₀ in our tests."], "structure": {"cell": {"a": 17.02, "b": 9.924, "c": 9.208, "beta": 117.32}, "sites": [["N", "8f", 0.1337, 0.0831, 0.3314], ["H", "4e", 0, 0.4896, 0.25], ["H", "8f", -0.0033, 0.3817, 0.5136], ["H", "8f", 0.004, 0.136, 0.5193], ["H", "8f", 0.1223, 0.2541, 0.1967], ["H", "8f", 0.1133, 0.3871, 0.4992], ["H", "8f", 0.1568, 0.085, 0.977], ["H", "8f", 0.1792, 0.4272, 0.9077], ["H", "8f", 0.2153, 0.2253, 0.7103], ["Pd", "4e", 0, 0.0816, 0.25], ["C", "4e", 0, 0.5992, 0.25], ["C", "4e", 0, 0.8836, 0.25], ["C", "8f", -0.0008, 0.3292, 0.6192], ["C", "8f", 0.0016, 0.1888, 0.6212], ["C", "8f", 0.1689, 0.182, 0.2798], ["C", "8f", 0.1882, 0.007, 0.9399], ["C", "8f", 0.1843, 0.3983, 0.5513], ["C", "8f", 0.2209, 0.4998, -0.0018], ["C", "8f", 0.2408, 0.3071, 0.6661], ["F", "4e", 0, 0.2895, 0.25]], "relaxed_in": "r²SCAN+rVV10", "starting_structure": "a measured one from the Crystallography Open Database"}, "values": {"electron_mass_mₑ": 10, "electron_masses_by_direction_mₑ": {"at 9° from the normal to the bc plane": 8.2, "at 9° from c": 11, "along b": 12}, "electron_density_of_states_mass_mₑ": 10, "effective_density_of_conduction_states_at_300_K_per_cm3": 8.4e+20, "conduction_bottom_at": "zone-boundary point k = (1, 0, 0)", "distance_to_the_next_conduction_band_eV": 0.0, "hole_mass_mₑ": 13, "hole_masses_by_direction_mₑ": {"along c": 5.1, "along b": 33, "normal to the bc plane": "over 50"}, "hole_density_of_states_mass_mₑ": 12, "effective_density_of_valence_states_at_300_K_per_cm3": 1.1e+21, "valence_top_at": "zone-boundary point k = (0.5, 0.5, 0)", "distance_to_the_next_valence_band_eV": 0.0}, "ground_state": {"method": "r²SCAN+rVV10", "program": "dft", "energy_above_hull_meV_per_atom": 224, "magnetic_order": "none"}, "notes_on_the_results": {"notes": ["Holes, whose edge lies at the zone-boundary point k = (0.5, 0.5, 0): 5.12 mₑ along c, 32.8 along b and over 510 normal to the bc plane, with a harmonic mean of 13.2. Their density-of-states mass, with all bands and valleys, is 12.2 mₑ. At the edge's own wavevector, the next band lies 0.32 eV lower. Among the states within 0.1 eV of the edge, that vertical distance falls to zero.", "The remaining notes are on the crystal's structure and ground state.", "Its volume ends 6% smaller than in the measured structure from which it began. The calculation leaves out thermal and zero-point expansion."], "on_the_method": {"known_error": "We have no test on crystals of molecules or on bands as narrow as its electrons' and holes', whose masses depend strongly on the functional, and whose real carriers often hop as small polarons."}}, "run_times": {"this_property": ["r²SCAN+rVV10 single point with band energies, 7 runs (70 atoms, 16 k-points): from 14 s (bands at 1 k-point) to 1.8 min (bands at 320 k-points) on 16 vCPUs, summing to 5.0 min.", "BoltzTraP2, band interpolation and Boltzmann transport (70 atoms, 8 bands, 545 irreducible k-points): 13 s on 4 vCPUs (AMD EPYC).", "Together these used 82 vCPU-minutes."]}}